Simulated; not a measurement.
{"property": "capture of carriers at a defect's level", "host": "zinc-blende GaP", "formula": "GaP", "space_group": "F-43m", "defect": "Pt on a site of Ga", "symbol": "Pt_Ga", "level": "(0/-1)", "series": ["Capture at the levels of Pt_Ga in zinc-blende GaP", "Capture at the (0/-1) level of Pt_Ga in zinc-blende GaP, alone and with a neighbouring defect", "Capture at the (0/-1) level of defects on a site of Ga in zinc-blende GaP", "Capture at the (0/-1) level of Pt on a cation's site, in several hosts"], "method": "Every value is calculated by DFT, and not measured, in our plane-wave PAW DFT code. Each is under its method's name: the screened hybrid HSE06; DD-r²SCAN, which is r²SCAN with a share of 1/ε∞ = 0.107 of unscreened exact exchange; the middle-range hybrid HISS; or plain r²SCAN, whose gap is too narrow. The cell has 216 sites, on r²SCAN's lattice, with one mean-value k-point and smooth cutoffs centred on 330 eV (HSE06 and HISS) and 570 eV (DD-r²SCAN and r²SCAN). Each charge's start came from a search of many sites, shapes and spins in r²SCAN and HSE06. HSE06 relaxed those starts. To find two states that a downhill path joins, one charge's structure is then given the other charge and relaxed. Each method relaxed both states at those spins, and followed each along the line through the minima, with closed shells kept unpolarised. Lower electronic states were searched for at both minima's structures, and not at the other points. The points take a looser SCF tolerance than the default, which moved a test's energy by under 0.2 meV. Where the carrier leaves its orbital on the defect, the difference of the two curves is extended as a straight line. Levels have Kumagai and Oba's correction (Phys. Rev. B 89, 195205), and count from that method's own band edges. The ions beyond the cell are added, as a second vibration that a point charge displaces, to the relaxation energies, Huang–Rhys factors, light, barriers and cross-sections. Cross-sections follow Alkauskas, Yan and Van de Walle (Phys. Rev. B 90, 075202), on each method's anharmonic curves. All take HSE06's electron–phonon coupling with the bands within 26 meV of the edge, uncorrected for the cell's charge, and a point charge's Sommerfeld factor at HSE06's harmonic mean mass. That analysis is by our own code. There is no spin–orbit coupling, dispersion term, vibrational entropy or narrowing of the gap by vibrations.", "lab_check": {"result": "This kind missed most of the marks that were set before it was compared with measurements. Only its levels passed. The figures are HSE06's, mostly for Si, Ge and GaN, and no gate oxide or silicon nitride was checked.", "levels": "Passed in HSE06 and DD-r²SCAN, and missed in the other two. 55 of 57 were found, and missed by 0.13 eV on average (10% of the gap), and by up to 0.67. DD-r²SCAN's missed by 0.13, HISS's by 0.18 and r²SCAN's by 0.28. Differences within a host missed by 0.14 eV, which is 90% of their mean size, though those over 0.2 eV had the right sign in 93% of pairs. The only three in oxides (Ga₂O₃ and ZnO) were all about 0.4 eV too shallow (34 to 71% of their depth). HSE06's gaps of GaN and AlN are 8% too narrow, and the other hybrids' 5 to 16% too wide. Oxides' gaps may be further off.", "relaxation_energies": "Missed. 20 were too large by 0.17 eV on average (53% of the measured mean), as an offset and not a factor, and the other hybrids' were larger still. In GaN about 0.07 eV of that comes from how the measured ones are defined. Changes within a host were good to 28%, and those over 0.1 eV had the right sign in 96% of pairs. Ten phonon energies were 37% too low, largely as they leave out the ions beyond the cell.", "light": "Missed. All 16 energies were too low, by 0.45 eV on average (17%; DD-r²SCAN's missed by 12% and HISS's by 11%) and by up to 1.3 in ZnO, though changes over 0.2 eV within a host all had the right sign. Ten widths in GaN were within 11% on average, but their order was unreliable.", "cross_sections": "Missed badly. 30 of 44 got a value. The 16 that release under three times their relaxation energy were off by a median factor of 10, and by up to 10⁵. The other 14 were off by a median factor of about 6,000, and by up to 10¹⁰ or more, nearly all too low, as were all 7 at attractive centres.", "barriers": "Missed. The cross-sections' own had a value for only 11, which missed by 0.02 eV on average, or as much as their size. Of the 16 classical barriers on the curves, 8 were under 0.1 eV, and the rest were 0.12 to 2.3 eV. So a high barrier or a small cross-section here doesn't show that the real capture is slow."}, "known_error": "A random sample, of 69 levels of 25 defects, was repeated in HSE06 in a cell about twice as large, at one k-point. In gaps over 2 eV the levels moved by 0.3% of the gap on average, the relaxation energies by 1.5% of their mean and the barriers by 5% of theirs. In narrower gaps those were 1.3%, 7% and 27%, the last mostly in a few cases. Cross-sections typically moved under twofold, but at worst by over 10⁵ (in Ge). By the later, fuller set of those repeats, about one in nine distances between the minima, and one in seven Huang–Rhys factors, moved by 10% or more. Searching 26 crossings in all coordinates changed their barriers by about 20% of their mean, and lowered 5 by over 0.1 eV. In a small cell, VASP's HSE06 repeated 172 sums of the two relaxation energies to 0.3% of their mean in the wider gaps, and to 0.5% in the narrower. In one more it ended in another electronic state, and was 55% higher. A barrier that rests on an extended curve is rough. Searching 47 defects again, with three times the random moves, found a state that was over 0.1 eV lower at 5 of their 154 stable charges (3%), all in oxides.", "definitions": "Q is the mass-weighted distance along the straight line from the higher charge's minimum (x = 0) to the lower's (x = 1). A charge's relaxation energy is its energy at the other's structure above its own minimum. Its phonon energy is from the cell's curvature along Q about that minimum, and its Huang–Rhys factor counts the phonons in its relaxation. A barrier on the curves is the least classical energy at which the two states meet, with the carrier at its band's edge. Tunnelling or a crossing off the line can make a real activation energy far lower, and a repulsive centre's field adds to it. Marcus's is (released − λ)²/4λ, for the mean relaxation energy λ, where the two are within twofold. A capture is inverted if it releases more than the final charge's relaxation energy. Light's energies are vertical ones, between the level and that band's edge. They're given where they lie in the gap and both charges keep the carrier on the defect, and don't show that it glows. A width is at half height, for a Gaussian. It takes one vibration along the line for all those in the cell, and so is narrower than they would give wherever soft and stiff ones both take part. A cross-section is for direct capture by many phonons alone, into one final structure, and is the coefficient over √(3kT/m), with the density-of-states mass. It leaves out capture through excited or hydrogen-like states, other vibrations, Auger capture and light, so a real one can be far larger. The carrier is taken to be in its band, though many oxides trap holes by themselves. A host's atom between the sites, with an empty site beside it, has sometimes just swung aside by about 1 Å, with its bonds whole. A small v is a vacancy.", "notes_with_values_in_HSE06_unless_they_name_another_method": ["Some of these results are doubtful; see the notes after them."], "band_gap_eV": {"HSE06": 2.26, "DD-r²SCAN": 2.35, "HISS": 2.54, "r²SCAN": 1.85}, "level_above_valence_band_eV": {"HSE06": 0.9, "DD-r²SCAN": 0.97, "HISS": 1.06, "r²SCAN": 0.74}, "distance_between_the_minima_u½Å": {"HSE06": 3.28, "DD-r²SCAN": 3.03, "HISS": 3.24, "r²SCAN": 2.86}, "longest_move_of_an_atom_Å": {"HSE06": 0.17, "DD-r²SCAN": 0.15, "HISS": 0.17, "r²SCAN": 0.14}, "part_of_each_relaxation_energy_from_ions_beyond_the_cell_eV": 0.02, "states": [{"charge": 0, "net_spin_μB": 1, "structure_in_HSE06": "One Pt lies on a 4-fold site of Ga, with 4 P at 2.30 to 2.34 Å.", "relaxation_energy_eV": {"HSE06": 0.22, "DD-r²SCAN": 0.21, "HISS": 0.25, "r²SCAN": 0.18}, "phonon_energy_meV": {"HSE06": 13, "DD-r²SCAN": 13, "HISS": 13, "r²SCAN": 13}, "Huang_Rhys_factor": {"HSE06": 16.0, "DD-r²SCAN": 15.0, "HISS": 17.0, "r²SCAN": 13.0}}, {"charge": -1, "net_spin_μB": 0, "structure_in_HSE06": "One Pt lies on a 4-fold site of Ga, with 4 P at 2.31 to 2.33 Å.", "relaxation_energy_eV": {"HSE06": 0.19, "DD-r²SCAN": 0.18, "HISS": 0.2, "r²SCAN": 0.16}, "phonon_energy_meV": {"HSE06": 12, "DD-r²SCAN": 12, "HISS": 12, "r²SCAN": 12}, "Huang_Rhys_factor": {"HSE06": 15.0, "DD-r²SCAN": 13.0, "HISS": 15.0, "r²SCAN": 12.0}}], "electron_capture": {"reaction": "Pt_Ga(0) + e⁻ → Pt_Ga(-1)", "centre": "neutral", "energy_released_eV": {"HSE06": 1.36, "DD-r²SCAN": 1.39, "HISS": 1.49, "r²SCAN": 1.11}, "barrier_rests_on_an_extended_curve_in": "DD-r²SCAN, HISS and r²SCAN", "barrier_on_the_curves_eV": {"HSE06": "not found, as too few points count", "DD-r²SCAN": "over 2.5", "HISS": "over 2.5", "r²SCAN": "1.4 to over 2.5, by where the extension begins"}, "Marcus's_barrier_eV": {"HSE06": 1.62, "DD-r²SCAN": 1.81, "HISS": 1.78, "r²SCAN": 1.27}, "emitted_light_eV": {"HSE06": 1.17, "DD-r²SCAN": 1.2, "HISS": 1.28, "r²SCAN": 0.95}, "its_width_at_0_K_eV": {"HSE06": 0.12, "DD-r²SCAN": 0.13, "HISS": 0.13, "r²SCAN": 0.12}, "absorbed_light_that_frees_the_carrier_eV": {"HSE06": 1.58, "DD-r²SCAN": 1.6, "HISS": 1.73, "r²SCAN": 1.29}, "direct_multiphonon_cross_section_at_300_K_cm²": {"DD-r²SCAN": "under 1e-24", "HISS": "under 1e-24"}, "in_HSE06": {"coupling_eV_per_u½Å": 0.0003, "coupling_taken_at": "Pt_Ga(-1)", "Sommerfeld_factor_at_300_K": 1.0}}, "hole_capture": {"reaction": "Pt_Ga(-1) + h⁺ → Pt_Ga(0)", "centre": "attractive", "energy_released_eV": {"HSE06": 0.9, "DD-r²SCAN": 0.97, "HISS": 1.06, "r²SCAN": 0.74}, "barrier_rests_on_an_extended_curve_in": "HSE06, DD-r²SCAN, HISS and r²SCAN", "Marcus's_barrier_eV": {"HSE06": 0.59, "DD-r²SCAN": 0.76, "HISS": 0.77, "r²SCAN": 0.46}, "emitted_light_eV": {"HSE06": 0.68, "DD-r²SCAN": 0.76, "HISS": 0.81, "r²SCAN": 0.56}, "its_width_at_0_K_eV": {"HSE06": 0.14, "DD-r²SCAN": 0.14, "HISS": 0.15, "r²SCAN": 0.13}, "absorbed_light_that_frees_the_carrier_eV": {"HSE06": 1.09, "DD-r²SCAN": 1.15, "HISS": 1.26, "r²SCAN": 0.9}, "doubts_on_the_cross_section": "In HSE06 the capture releases over three times its relaxation energy, where one vibration gives far too little, and other routes usually take over. An attractive centre often captures much faster through its hydrogen-like states.", "direct_multiphonon_cross_section_at_300_K_cm²": {"HSE06": 6.8e-20, "DD-r²SCAN": 9.9e-22, "HISS": 1.4e-21, "r²SCAN": 1e-18}, "its_range_among_the_hybrids_in_decades": 1.8, "in_HSE06": {"coupling_eV_per_u½Å": 0.013, "coupling_taken_at": "Pt_Ga(0)", "Sommerfeld_factor_at_300_K": 6.8, "coefficient_at_300_K_cm³_per_s": 9.8e-13, "cross_section_cm²": {"150 K": 2.1e-22, "450 K": 2.3e-18}, "its_activation_energy_near_300_K_eV": 0.23}}, "agreement_between_methods": {"the_level_lies": {"in the gap's lower half": "HSE06, DD-r²SCAN, HISS and r²SCAN"}, "the_lower_barrier_on_the_curves_is": {"the hole's": "DD-r²SCAN and HISS"}, "the_electron's_capture_is": {"inverted": "HSE06, DD-r²SCAN, HISS and r²SCAN"}, "the_hole's_capture_is": {"inverted": "HSE06, DD-r²SCAN, HISS and r²SCAN"}, "range_of_λ_among_the_hybrids_as_percent_of_its_mean": 13}, "atoms_in_HSE06": {"orbital_that_takes_the_carrier": "By Löwdin's projections at x = 0.5 and one k-point, which can make like atoms differ, it has 27% on Pt1 (mostly d), 18% on P4 (mostly p) and 18% on P3 (mostly p), and 6% on the half of the atoms that is furthest from the defect.", "bonds_and_near_distances_that_change_most_Å_from_0_to_-1": ["Ga3–P3 2.357 → 2.303", "Ga4–P4 2.357 → 2.303", "P4–Pt1 2.344 → 2.321", "P3–Pt1 2.344 → 2.321", "Ga1–P1 2.394 → 2.372", "Ga2–P1 2.394 → 2.372"], "columns": "atom | place at x = 0, in Å from the defect's middle | move to x = 1, in Å | moments at x = 0 and 1, in μB | Bader charges likewise", "nearest_atoms": ["Pt1 | 0.00 0.00 0.00 | 0.17 0.00 0.00 | 0.34 0.00 | -0.30 -0.35", "P1 | -1.04 -1.45 1.45 | 0.03 0.04 -0.04 | 0.03 0.00 | -0.66 -0.65", "P2 | -1.08 1.45 -1.45 | 0.04 -0.04 0.04 | 0.04 0.00 | -0.71 -0.70", "P3 | 1.40 -1.35 -1.31 | -0.04 -0.08 -0.08 | 0.14 0.00 | -0.60 -0.68", "P4 | 1.40 1.31 1.35 | -0.04 0.08 0.08 | 0.14 0.00 | -0.60 -0.68", "Ga1 | -2.48 -0.03 2.72 | 0.04 -0.01 -0.02 | 0.01 0.00 | 0.95 0.95", "Ga2 | -2.48 -2.72 0.03 | 0.04 0.02 0.01 | 0.01 0.00 | 0.95 0.95", "Ga3 | 0.15 -2.75 -2.73 | 0.01 -0.06 -0.06 | 0.03 0.00 | 0.96 0.96", "Ga4 | 0.15 2.73 2.75 | 0.01 0.06 0.06 | 0.03 0.00 | 0.95 0.96"]}, "curves_in_HSE06": {"columns": "x | Q in u½Å | the cell's energy in eV above its own minimum, of Pt_Ga(0) | of Pt_Ga(-1). Brackets mark a point that the curve leaves out, as one charge's electrons are changing their state there or before it, and a dash one that wasn't obtained.", "points": ["-3.66 | -11.99 | 2.596 | (3.193)", "-2.60 | -8.51 | 1.371 | 2.058", "-1.71 | -5.59 | 0.602 | 1.158", "-0.83 | -2.73 | 0.143 | 0.535", "0.00 | 0.00 | 0.000 | 0.163", "0.25 | 0.82 | 0.013 | 0.093", "0.50 | 1.64 | 0.050 | 0.042", "0.75 | 2.46 | 0.112 | 0.011", "1.00 | 3.28 | 0.199 | 0.000", "1.91 | 6.26 | (0.376) | 0.154", "2.77 | 9.08 | – | 0.628", "3.58 | 11.73 | – | 1.421", "4.40 | 14.42 | – | 2.609"]}, "host_crystal": {"primitive_cell_Å": ["2.7260 -2.7260 0.0000", "-2.7260 0.0000 -2.7260", "2.7260 2.7260 0.0000"], "supercell_matrix": [[-3, -6, -3], [-3, 0, 3], [-3, 0, -3]], "nearest_image_Å": 16.4, "means_over_directions_in_r²SCAN": {"optical_permittivity": 9.38, "static_permittivity": 11.4, "mean_longitudinal_optical_phonon_meV": 49}, "masses_of_one_band_and_valley_in_HSE06": {"electron": {"density_of_states": 0.38, "harmonic_mean": 0.3}, "hole": {"density_of_states": 0.66, "harmonic_mean": 0.23}}}, "notes_on_the_results": {"notes_with_values_in_HSE06_unless_they_name_another_method": ["In the search for starts Pt_Ga(-1) had another spin within 0.1 eV, so its spin is undecided.", "At the other charge's structure Pt_Ga(-1) has a lower electronic state than the one whose values are given: by 0.07 eV in HSE06 (net spin 0 μB), 0.12 eV in DD-r²SCAN (net spin 0 μB), 0.11 eV in HISS (net spin 0 μB) and 0.10 eV in r²SCAN (net spin 0 μB).", "One carrier changes the net spin by only 1 μB, so no single capture joins the two charges' lowest states.", "In r²SCAN the range of the electron's barrier includes an extension from a point at which two orbitals seem to mix, which tends to be too high.", "In this host bonds that should be equal can come out slightly unequal. "]}, "run_times": ["HSE06 relaxation and search for lower electronic states in our DFT code, 3 runs (216 atoms): 31 to 45 s each on one H100.", "HSE06 in our DFT code: both charges' relaxations, the points of both curves, and the searches for lower electronic states (216 atoms): 380 s on one H100.", "HSE06 relaxation of the perfect supercell, and band edges in the primitive cell, in our DFT code (216 atoms): 15 s on one H200.", "HSE06 electron–phonon couplings with the band edges in our DFT code (216 atoms): 311 s on one H100.", "DD-r²SCAN in our DFT code: both charges' relaxations, the points of both curves, and the searches for lower electronic states (216 atoms): 952 s on one H100.", "DD-r²SCAN relaxation of the perfect supercell, and band edges in the primitive cell, in our DFT code (216 atoms): 18 s on one H100.", "HISS in our DFT code: both charges' relaxations, the points of both curves, and the searches for lower electronic states (216 atoms): 525 s on one H100.", "HISS relaxation of the perfect supercell, and band edges in the primitive cell, in our DFT code (216 atoms): 50 s on one H200.", "r²SCAN in our DFT code: both charges' relaxations, the points of both curves, and the searches for lower electronic states (216 atoms): 4,386 s on 32 vCPUs (Intel Xeon 6975P-C).", "r²SCAN relaxation of the perfect supercell, and band edges in the primitive cell, in our DFT code (216 atoms): 66 s on 32 vCPUs (AMD EPYC 9755)."]}